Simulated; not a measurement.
{"formula": "V3Fe4Ga", "space_group": "R-3m", "property": "magnetocrystalline anisotropy and orbital moments", "method": {"name": "r²SCAN with spin–orbit coupling, in the projected form, by second variation, summed by tetrahedra", "program": "dft", "known_error": "On 20 ferromagnetic metals in our tests, given their measured structures and orders, it had the measured easy direction for 16 and the anisotropy constant within a factor of two for 10, but another order can reverse its sign. r²SCAN has no unique form for spins that can tilt. On 60 random magnets with small cells, in the DFT code but with smearing, older PAW data and coarser k-meshes, the spin–orbit part in its multicollinear form, which we trust less, differed from the projected form's by a median of 21%, and had the other sign for 6. In the projected form, second variation came within 10% of self-consistent runs for 56 of the 58 of those that had both."}, "notes": ["The anisotropy is for 0 K, and includes the dipolar energy. We haven't tested the orbital moments against measurements.", "The remaining notes are on the crystal's structure and ground state.", "r²SCAN puts the magnetic metals Cr, Fe and Co too low in energy beside many of their compounds, so one that has been made can seem unstable, most of all where that element is among its competing phases.", "r²SCAN can give a metal moments that are too large, or that the real one lacks, and can choose the wrong order."], "caution": "Some of these results are doubtful; see the notes after them.", "values": {"anisotropy_constant_MJ_per_m3": -0.067, "anisotropy_energy_meV_per_magnetic_atom": -0.006, "easy_plane_at_right_angles_to": "c", "direction_is_clear_of_the_k_point_error": false, "spin_magnetisation_T": 0.56, "orbital_moments_μB": {"spins along c": {"V1": -0.026, "V2": -0.02, "Fe1": 0.048, "Fe2": 0.055}, "spins along a": {"V1": -0.023, "V2": -0.021, "Fe1": 0.054, "Fe2": 0.059}}}, "structure": {"cell": {"a": 4.126, "c": 20.44}, "sites": [["V", "3a", 0, 0, 0], ["V", "6c", 0, 0, 0.2457], ["Fe", "6c", 0, 0, 0.12], ["Fe", "6c", 0, 0, 0.3728], ["Ga", "3b", 0, 0, 0.5]], "relaxed_in": "r²SCAN", "starting_structure": "a calculated one from the Alexandria database"}, "ground_state": {"method": "r²SCAN", "program": "dft", "energy_above_hull_meV_per_atom": 69, "magnetic_order": "ferrimagnetic"}, "notes_on_the_results": {"notes": ["In the calculated order, spins are opposed in all of the Fe1–V1 pairs at 2.45 Å and in all of the Fe1–V2 pairs at 2.47 Å. An element's sites are numbered as they come in the structure. The real crystal's pattern can be another.", "Spin–orbit coupling is added to the collinear state by second variation. In r²SCAN the spin moments within atomic spheres are V1 −1.29, V2 −1.20, Fe1 2.26, Fe2 2.54 μB. The magnetic atoms are taken to be those of V1, V2, Fe1 and Fe2.", "The spins come out lying in the plane at right angles to c. Along c they cost 0.0060 meV per magnetic atom more, so K = −0.067 MJ/m³, to within about 0.077 from the k-points and how they are summed. K is too near its error, so which direction is easier isn't settled.", "In meV per magnetic atom, the energy along a less that along c is made of +0.0062 from spin–orbit coupling in second variation with smearing, −0.0137 from removing the smearing and +0.0016 from the dipolar fields between the atoms (without a sample's shape). Half the change in each element's spin–orbit energy is V +0.0060, Fe −0.0015, Ga +0.0021. That splits what two elements cause together equally between them, and would add up to the first part if second order were exact. The shares leave out what removing the smearing adds, so they are at best a rough guide to which element causes the anisotropy.", "Orbital moments are means over a site's atoms, projected on orthogonalised (Löwdin) atomic orbitals, in second variation, and positive where parallel to the atom's spin.", "The anisotropy field 2|K|/M would be 0.299 T, but no field, magnetic hardness or energy product is given as a value, since K's sign isn't settled.", "The dipolar part is summed over the spin density of the run without spin–orbit coupling. It leaves out each atom's field on itself, taking an atom to be all the points that lie nearest to it. With touching spheres as the atoms, it would be +0.0018 meV per magnetic atom, in place of +0.0016.", "In its projected form, r²SCAN sees the spin density only along the direction that is being tested, so a tilt of the spins away from that direction has no exchange field.", "The finest k-mesh has 10,584 points. The directions' energies are summed on it by tetrahedra, which have no smearing but converge more slowly with the k-mesh. The density, the spin and orbital moments and the elements' shares have a Gaussian smearing of 0.1 eV. The PAW data and the cutoff, of 561 eV, are the defaults of the DFT code."]}, "run_times": {"this_property": ["r²SCAN single point (8 atoms, 392 k-points, spin-polarised): 33 s on 4 vCPUs (Intel Xeon).", "NumPy and SciPy, dipolar sum over the spin density: 6 s on 4 vCPUs (Intel Xeon).", "r²SCAN single point with force-theorem magnetic anisotropy, continued from the converged state, 3 runs (8 atoms, 392 k-points, spin-polarised): from 1.7 min to 12 min (10,584-point k-mesh for the non-self-consistent bands) on 4 vCPUs (Intel Xeon), summing to 18 min.", "Together these used 75 vCPU-minutes."]}}